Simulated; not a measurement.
{"formula": "Fe7(PO4)6", "space_group": "P-1", "property": "band gap", "method": {"name": "HSE06, without phonons or spin–orbit coupling", "program": "dft", "known_error": "In our tests on 44 magnetic insulators of 3d metals, HSE06 missed the measured gap, mostly an edge of absorption, by 0.7 eV on average, and was usually too wide."}, "notes": ["Those differ slightly, which adds to the error of any difference between the runs, and can by itself fail a check.", "Whether the gap is direct is judged in the zone of the magnetic cell, which is twice as large as the crystal's primitive cell and folds its bands.", "The remaining notes are on the crystal's structure and ground state.", "r²SCAN+U can choose the wrong magnetic order, or give one to a crystal that really has none."], "structure": {"cell": {"a": 6.39, "b": 7.972, "c": 9.355, "alpha": 105.17, "beta": 108.33, "gamma": 101.52}, "sites": [["Fe", "1a", 0, 0, 0], ["Fe", "2i", 0.0446, 0.7228, 0.5294], ["Fe", "2i", 0.2817, 0.8108, 0.289], ["Fe", "2i", 0.3834, 0.4527, 0.1142], ["P", "2i", 0.0931, 0.5949, 0.8335], ["P", "2i", 0.2289, 0.1515, 0.7679], ["P", "2i", 0.3992, 0.2314, 0.3699], ["O", "2i", 0.0203, 0.1901, 0.6572], ["O", "2i", 0.0661, 0.5508, 0.6552], ["O", "2i", 0.1152, 0.7892, 0.9177], ["O", "2i", 0.1219, 0.5331, 0.1618], ["O", "2i", 0.2107, 0.9523, 0.7048], ["O", "2i", 0.2256, 0.2018, 0.9394], ["O", "2i", 0.2505, 0.2803, 0.4628], ["O", "2i", 0.2766, 0.0383, 0.2406], ["O", "2i", 0.3092, 0.5412, 0.9163], ["O", "2i", 0.3668, 0.7617, 0.5073], ["O", "2i", 0.4479, 0.365, 0.2852], ["O", "2i", 0.4559, 0.2699, 0.773]], "relaxed_in": "r²SCAN+U (U = 2.5 eV on Fe)", "starting_structure": "a calculated one from the Materials Project"}, "values": {"band_gap_eV": 1.48, "gap_type": "direct", "least_direct_gap_eV": 1.48, "sizes_of_the_largest_moments_within_atomic_spheres_μB": {"Fe": 4.02, "O": 0.11}}, "ground_state": {"method": "r²SCAN+U", "program": "dft", "energy_above_hull_meV_per_atom": 0, "band_gap_eV": 1.0, "magnetic_order": "antiferromagnetic"}, "run_times": {"this_property": ["HSE06 single point with band energies (74 atoms, 8 k-points, bands at 2 k-points, spin-polarised): 2.6 min on 32 vCPUs (AMD EPYC).", "PBEsol+U single point, 2 runs (74 atoms, 4 k-points, spin-polarised): 14 to 17 s each on 16 vCPUs (AMD EPYC).", "PBEsol+U search for the lowest filling of the orbitals (74 atoms, 4 k-points, spin-polarised, light settings): 4.4 min on 16 vCPUs (AMD EPYC).", "HSE06 single point with band energies (74 atoms, 8 k-points, bands at 2 k-points, spin-polarised): 42 min on 32 vCPUs (AMD EPYC).", "Together these used 25 vCPU-hours."]}}